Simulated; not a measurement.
{"formula": "IrPd2Pt6", "space_group": "C2/m", "property": "magnetic moments under pressure", "method": {"name": "r²SCAN, from cells of slightly less and more volume with the shape and atoms relaxed, at 0 K", "program": "dft", "known_error": "In our tests of r²SCAN on three strongly magnetic metals, the net moment's fall with pressure was within 12% of the measured one in two of them, but three times too small in YFe₂, and in 29 crystals whose d ln m/d ln V was 1 or more, another meta-GGA found no magnetic order in half, and typically differed by a factor of two in the rest."}, "notes": ["The values leave out spin–orbit coupling."], "caution": "The crystal's structure or ground state is in some doubt; see the notes after the results.", "structure": {"cell": {"a": 14.382, "b": 2.77, "c": 8.333, "beta": 125.18}, "sites": [["Ir", "2a", 0, 0, 0], ["Pd", "4i", 0.3341, 0, 0.9997], ["Pt", "4i", 0.0014, 0, 0.6698], ["Pt", "4i", 0.3331, 0, 0.3323], ["Pt", "4i", 0.336, 0, 0.6727]], "relaxed_in": "r²SCAN", "starting_structure": "a calculated one from the Alexandria database"}, "values": {"log_moment_slope_with_log_volume": 31.9, "hydrostatic_bulk_modulus_GPa": 250}, "ground_state": {"method": "r²SCAN", "program": "dft", "energy_above_hull_meV_per_atom": 56, "magnetic_order": "ferromagnetic", "kind_of_order_is_decided_in_this_method": false}, "notes_on_the_results": {"notes": ["With 2% less and more volume (steps of 0.02 in ln V), and the shape and atoms relaxed, in the same magnetic order, the pressure changes by +5.34 and −4.64 GPa, which is a bulk modulus of 250 GPa. Each 1% of volume changes a by 0.39%, b by 0.31% and c by 0.30%, and the angles too.", "The integral of the spin density's size, which is 0.19 μB per atom, changes by −60.96% when squeezed and by +66.67% when stretched, so d ln m/d ln V is 31.91. The net moment changes by −0.954 and +1.046 μB per formula unit.", "The remaining notes are on the crystal's structure and ground state.", "The magnetic order is undecided, since the lowest states are too close to rank with confidence. DFT often gives a metal weak moments that the real one lacks, so this one's may not be real.", "The moments vanish in a run with spin–orbit coupling, so the magnetic order that is given may exist only without it."]}, "run_times": {"this_property": ["r²SCAN relaxation in a fixed cell, 11 runs (9 atoms, 648 k-points, spin-polarised): from 37 s (1 step) to 99 s (3 steps) on 16 vCPUs (Intel Xeon), summing to 13 min."]}}